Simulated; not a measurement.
{"material": "amorphous Al₀.₇Ta₀.₃O₁.₈ on 4H-SiC", "family": "amorphous insulators on GaN and silicon carbide", "design": {"channel": "4H-SiC", "host": "Al", "guest": "Ta", "share": 0.3, "nitrogen": 0}, "what": "one periodic stack of amorphous Al₀.₇Ta₀.₃O₁.₈ and 4H-SiC(0001), with two interfaces", "formula": "Al28Ta12C120H24O84Si120", "method": "Quenched from the melt with the learned potential PET-MAD, and partly relaxed in r²SCAN with the channel's inner planes held. The barriers use this stack's line-up, HSE06 edges for the channel, and dielectric-dependent PBE0 edges for the vibrating glass. The channel is two mirrored halves, whose backs are capped with hydrogen and face each other across a gap.", "check_against_measurements": {"summary": "Barriers for holes were compared with 18 photoemission values from three groups, mostly of simple oxides on GaN. A change of insulator within one group's values was 0.63 eV off, against 1.03 eV for predicting no change, but among the metal oxides alone it was hardly better than predicting no change. Barriers for electrons failed the same check (1.6 eV off, no better than no change), and oxynitrides, the interface's own dipole and the other properties are unchecked.", "properties": {"barrier for holes": {"bar": "missed, with an error in a change of 0.63 eV, where 0.5 was allowed and predicting no change gives 1.03", "least_change_taken_as_resolved": "0.65 eV"}}, "failed": {"barrier for electrons": "an error in a change of 1.63 eV, against a bar of 0.50 and 1.60 for predicting no change"}}, "known_limit": "Against 12 measured cases on GaN and SiC, ten of this method's conduction edges were within about 0.8 eV, as often high as low. MgO's was about 3 eV too low, and that of an oxide of Al and Ti 1.5 eV too high. So a change in the barrier for electrons between insulators was no better than predicting none.", "caveats": ["By our own rule, a cell is partly crystallised if its cations' strongest Bragg peak is over half a perfect crystal's. Glassy ones have 0.15 to 0.4 of it, and some lie between.", "The hybrid's gaps of these glasses can miss those of real films by about 2 eV either way. Silica's is 9.9 eV against a measured 8.9 (Afanas'ev and Stesmans, 2000), and MgO's barriers on GaN are 2.3 eV for holes and 0.1 for electrons, against a measured 1.2 and 2.8 (Supardan and colleagues, 2019)."], "against_photoemission": "This very pair wasn't compared. In the check's Al₂O₃ on 4H-SiC, the insulator's conduction edge over the channel's valence edge is 0.82 eV below one group's measured value, and the barrier for holes is 0.71 eV above one group's measured value. This design may miss by another amount.", "quench_ps": 13.8, "partly_crystallised": false, "strongest_bragg_peak_of_the_cations": 0.255, "barriers_ev": {"electrons": 0.729, "holes": 2.777}, "r2scan_gap_at_one_k_point_ev": 2.122, "largest_force_left_ev_angstrom": 0.038, "structure_from_learned_potential": {"lattice_angstrom": [[9.228, 5.328, 0.0], [-9.228, 5.328, 0.0], [0.0, 0.0, 46.962]], "sites_fractional": [["Si", 0.0008, 0.5047, 0.5828], ["Si", 0.1725, 0.8433, 0.5848], ["Si", 0.9944, 0.0015, 0.5839], ["Si", 0.1697, 0.3388, 0.5835], ["Si", 0.3328, 0.6707, 0.5834], ["Si", 0.3342, 0.1717, 0.5833], ["Si", 0.5026, 0.5061, 0.5825], ["Si", 0.667, 0.8346, 0.5835], ["Si", 0.5017, 0.0083, 0.5844], ["Si", 0.6707, 0.3354, 0.5831], ["Si", 0.8312, 0.6671, 0.5837], ["Si", 0.8303, 0.1653, 0.5835], ["C", 0.1669, 0.6726, 0.5702], ["C", 0.3359, 0.0067, 0.57], ["C", 0.1656, 0.1697, 0.5709], ["C", 0.3347, 0.5034, 0.5695], ["C", 0.5004, 0.8383, 0.5713], ["C", 0.5024, 0.3378, 0.5705], ["C", 0.6673, 0.6694, 0.5695], ["C", 0.8307, 0.0009, 0.5692], ["C", 0.6675, 0.169, 0.5694], ["C", 0.8348, 0.5032, 0.5697], ["C", 0.0005, 0.8357, 0.5716], ["C", 0.001, 0.3355, 0.5711], ["Si", 0.1665, 0.6681, 0.5301], ["Si", 0.3338, 0.0011, 0.53], ["Si", 0.1663, 0.1671, 0.5302], ["Si", 0.3335, 0.5004, 0.5297], ["Si", 0.5002, 0.8346, 0.5305], ["Si", 0.5004, 0.3339, 0.53], ["Si", 0.6668, 0.6671, 0.5297], ["Si", 0.8325, 0.9999, 0.5297], ["Si", 0.6665, 0.1665, 0.5298], ["Si", 0.8337, 0.5006, 0.5298], ["Si", 0.0002, 0.8336, 0.5306], ["Si", 0.0002, 0.3334, 0.5302], ["C", 0.1667, 0.5, 0.5166], ["C", 0.3333, 0.8333, 0.5166], ["C", 0.1667, 1.0, 0.5166], ["C", 0.3333, 0.3333, 0.5166], ["C", 0.5, 0.6667, 0.5166], ["C", 0.5, 0.1667, 0.5166], ["C", 0.6667, 0.5, 0.5166], ["C", 0.8333, 0.8333, 0.5166], ["C", 0.6667, 1.0, 0.5166], ["C", 0.8333, 0.3333, 0.5166], ["C", 0.0, 0.6667, 0.5166], ["C", 0.0, 0.1667, 0.5166], ["Si", 0.1667, 0.5, 0.4763], ["Si", 0.3333, 0.8333, 0.4763], ["Si", 0.1667, 1.0, 0.4763], ["Si", 0.3333, 0.3333, 0.4763], ["Si", 0.5, 0.6667, 0.4763], ["Si", 0.5, 0.1667, 0.4763], ["Si", 0.6667, 0.5, 0.4763], ["Si", 0.8333, 0.8333, 0.4763], ["Si", 0.6667, 1.0, 0.4763], ["Si", 0.8333, 0.3333, 0.4763], ["Si", 0.0, 0.6667, 0.4763], ["Si", 0.0, 0.1667, 0.4763], ["C", 0.1667, 0.6667, 0.4629], ["C", 0.3333, 0.0, 0.4629], ["C", 0.1667, 0.1667, 0.4629], ["C", 0.3333, 0.5, 0.4629], ["C", 0.5, 0.8333, 0.4629], ["C", 0.5, 0.3333, 0.4629], ["C", 0.6667, 0.6667, 0.4629], ["C", 0.8333, 0.0, 0.4629], ["C", 0.6667, 0.1667, 0.4629], ["C", 0.8333, 0.5, 0.4629], ["C", 0.0, 0.8333, 0.4629], ["C", 0.0, 0.3333, 0.4629], ["Si", 0.1667, 0.6667, 0.4227], ["Si", 0.3333, 0.0, 0.4227], ["Si", 0.1667, 0.1667, 0.4227], ["Si", 0.3333, 0.5, 0.4227], ["Si", 0.5, 0.8333, 0.4227], ["Si", 0.5, 0.3333, 0.4227], ["Si", 0.6667, 0.6667, 0.4227], ["Si", 0.8333, 0.0, 0.4227], ["Si", 0.6667, 0.1667, 0.4227], ["Si", 0.8333, 0.5, 0.4227], ["Si", 0.0, 0.8333, 0.4227], ["Si", 0.0, 0.3333, 0.4227], ["C", 1.0, 0.5, 0.4094], ["C", 0.1667, 0.8333, 0.4094], ["C", 0.0, 0.0, 0.4094], ["C", 0.1667, 0.3333, 0.4094], ["C", 0.3333, 0.6667, 0.4094], ["C", 0.3333, 0.1667, 0.4094], ["C", 0.5, 0.5, 0.4094], ["C", 0.6667, 0.8333, 0.4094], ["C", 0.5, 1.0, 0.4094], ["C", 0.6667, 0.3333, 0.4094], ["C", 0.8333, 0.6667, 0.4094], ["C", 0.8333, 0.1667, 0.4094], ["Si", 1.0, 0.5, 0.3691], ["Si", 0.1667, 0.8333, 0.3691], ["Si", 0.0, 0.0, 0.3691], ["Si", 0.1667, 0.3333, 0.3691], ["Si", 0.3333, 0.6667, 0.3691], ["Si", 0.3333, 0.1667, 0.3691], ["Si", 0.5, 0.5, 0.3691], ["Si", 0.6667, 0.8333, 0.3691], ["Si", 0.5, 1.0, 0.3691], ["Si", 0.6667, 0.3333, 0.3691], ["Si", 0.8333, 0.6667, 0.3691], ["Si", 0.8333, 0.1667, 0.3691], ["C", 0.1667, 0.6667, 0.3556], ["C", 0.3333, 0.0, 0.3556], ["C", 0.1667, 0.1667, 0.3556], ["C", 0.3333, 0.5, 0.3556], ["C", 0.5, 0.8333, 0.3556], ["C", 0.5, 0.3333, 0.3556], ["C", 0.6667, 0.6667, 0.3556], ["C", 0.8333, 0.0, 0.3556], ["C", 0.6667, 0.1667, 0.3556], ["C", 0.8333, 0.5, 0.3556], ["C", 0.0, 0.8333, 0.3556], ["C", 0.0, 0.3333, 0.3556], ["H", 0.1667, 0.6667, 0.3329], ["H", 0.3333, 0.0, 0.3329], ["H", 0.1667, 0.1667, 0.3329], ["H", 0.3333, 0.5, 0.3329], ["H", 0.5, 0.8333, 0.3329], ["H", 0.5, 0.3333, 0.3329], ["H", 0.6667, 0.6667, 0.3329], ["H", 0.8333, 0.0, 0.3329], ["H", 0.6667, 0.1667, 0.3329], ["H", 0.8333, 0.5, 0.3329], ["H", 0.0, 0.8333, 0.3329], ["H", 0.0, 0.3333, 0.3329], ["Si", 0.0032, 0.5025, 0.0006], ["Si", 0.1625, 0.8336, 0.9998], ["Si", 0.0007, 0.0014, 0.0005], ["Si", 0.1664, 0.3345, 0.0007], ["Si", 0.3311, 0.6752, 0.9988], ["Si", 0.3317, 0.1723, 0.9979], ["Si", 0.5018, 0.5065, 0.9975], ["Si", 0.6688, 0.8363, 0.0009], ["Si", 0.5065, 0.0044, 0.9989], ["Si", 0.6645, 0.3336, 0.0009], ["Si", 0.8301, 0.6727, 0.998], ["Si", 0.8362, 0.1772, 0.9992], ["C", 0.1656, 0.6707, 0.0142], ["C", 0.335, 0.0031, 0.0107], ["C", 0.1664, 0.1681, 0.0139], ["C", 0.3339, 0.5054, 0.0115], ["C", 0.5015, 0.8367, 0.013], ["C", 0.4985, 0.3376, 0.0123], ["C", 0.6667, 0.6692, 0.0134], ["C", 0.8348, 0.0062, 0.0124], ["C", 0.6678, 0.1693, 0.014], ["C", 0.8336, 0.5048, 0.0116], ["C", 0.9973, 0.8342, 0.0134], ["C", 0.0017, 0.3369, 0.0142], ["Si", 0.1666, 0.6673, 0.0538], ["Si", 0.3339, 0.0007, 0.0526], ["Si", 0.1668, 0.1668, 0.0537], ["Si", 0.3338, 0.5013, 0.0527], ["Si", 0.5, 0.8338, 0.0534], ["Si", 0.4992, 0.3341, 0.0529], ["Si", 0.6667, 0.6667, 0.0534], ["Si", 0.8337, 0.0015, 0.0533], ["Si", 0.6668, 0.1666, 0.0537], ["Si", 0.8335, 0.5015, 0.053], ["Si", 0.9992, 0.8329, 0.0536], ["Si", 0.0002, 0.3337, 0.0539], ["C", 0.1667, 0.5, 0.0669], ["C", 0.3333, 0.8333, 0.0669], ["C", 0.1667, 1.0, 0.0669], ["C", 0.3333, 0.3333, 0.0669], ["C", 0.5, 0.6667, 0.0669], ["C", 0.5, 0.1667, 0.0669], ["C", 0.6667, 0.5, 0.0669], ["C", 0.8333, 0.8333, 0.0669], ["C", 0.6667, 1.0, 0.0669], ["C", 0.8333, 0.3333, 0.0669], ["C", 0.0, 0.6667, 0.0669], ["C", 0.0, 0.1667, 0.0669], ["Si", 0.1667, 0.5, 0.1072], ["Si", 0.3333, 0.8333, 0.1072], ["Si", 0.1667, 1.0, 0.1072], ["Si", 0.3333, 0.3333, 0.1072], ["Si", 0.5, 0.6667, 0.1072], ["Si", 0.5, 0.1667, 0.1072], ["Si", 0.6667, 0.5, 0.1072], ["Si", 0.8333, 0.8333, 0.1072], ["Si", 0.6667, 1.0, 0.1072], ["Si", 0.8333, 0.3333, 0.1072], ["Si", 0.0, 0.6667, 0.1072], ["Si", 0.0, 0.1667, 0.1072], ["C", 0.1667, 0.6667, 0.1207], ["C", 0.3333, 0.0, 0.1207], ["C", 0.1667, 0.1667, 0.1207], ["C", 0.3333, 0.5, 0.1207], ["C", 0.5, 0.8333, 0.1207], ["C", 0.5, 0.3333, 0.1207], ["C", 0.6667, 0.6667, 0.1207], ["C", 0.8333, 0.0, 0.1207], ["C", 0.6667, 0.1667, 0.1207], ["C", 0.8333, 0.5, 0.1207], ["C", 0.0, 0.8333, 0.1207], ["C", 0.0, 0.3333, 0.1207], ["Si", 0.1667, 0.6667, 0.1609], ["Si", 0.3333, 0.0, 0.1609], ["Si", 0.1667, 0.1667, 0.1609], ["Si", 0.3333, 0.5, 0.1609], ["Si", 0.5, 0.8333, 0.1609], ["Si", 0.5, 0.3333, 0.1609], ["Si", 0.6667, 0.6667, 0.1609], ["Si", 0.8333, 0.0, 0.1609], ["Si", 0.6667, 0.1667, 0.1609], ["Si", 0.8333, 0.5, 0.1609], ["Si", 0.0, 0.8333, 0.1609], ["Si", 0.0, 0.3333, 0.1609], ["C", 1.0, 0.5, 0.1741], ["C", 0.1667, 0.8333, 0.1741], ["C", 0.0, 0.0, 0.1741], ["C", 0.1667, 0.3333, 0.1741], ["C", 0.3333, 0.6667, 0.1741], ["C", 0.3333, 0.1667, 0.1741], ["C", 0.5, 0.5, 0.1741], ["C", 0.6667, 0.8333, 0.1741], ["C", 0.5, 1.0, 0.1741], ["C", 0.6667, 0.3333, 0.1741], ["C", 0.8333, 0.6667, 0.1741], ["C", 0.8333, 0.1667, 0.1741], ["Si", 1.0, 0.5, 0.2145], ["Si", 0.1667, 0.8333, 0.2145], ["Si", 0.0, 0.0, 0.2145], ["Si", 0.1667, 0.3333, 0.2145], ["Si", 0.3333, 0.6667, 0.2145], ["Si", 0.3333, 0.1667, 0.2145], ["Si", 0.5, 0.5, 0.2145], ["Si", 0.6667, 0.8333, 0.2145], ["Si", 0.5, 1.0, 0.2145], ["Si", 0.6667, 0.3333, 0.2145], ["Si", 0.8333, 0.6667, 0.2145], ["Si", 0.8333, 0.1667, 0.2145], ["C", 0.1667, 0.6667, 0.2279], ["C", 0.3333, 0.0, 0.2279], ["C", 0.1667, 0.1667, 0.2279], ["C", 0.3333, 0.5, 0.2279], ["C", 0.5, 0.8333, 0.2279], ["C", 0.5, 0.3333, 0.2279], ["C", 0.6667, 0.6667, 0.2279], ["C", 0.8333, 0.0, 0.2279], ["C", 0.6667, 0.1667, 0.2279], ["C", 0.8333, 0.5, 0.2279], ["C", 0.0, 0.8333, 0.2279], ["C", 0.0, 0.3333, 0.2279], ["H", 0.1667, 0.6667, 0.2507], ["H", 0.3333, 0.0, 0.2507], ["H", 0.1667, 0.1667, 0.2507], ["H", 0.3333, 0.5, 0.2507], ["H", 0.5, 0.8333, 0.2507], ["H", 0.5, 0.3333, 0.2507], ["H", 0.6667, 0.6667, 0.2507], ["H", 0.8333, 0.0, 0.2507], ["H", 0.6667, 0.1667, 0.2507], ["H", 0.8333, 0.5, 0.2507], ["H", 0.0, 0.8333, 0.2507], ["H", 0.0, 0.3333, 0.2507], ["Al", 0.9799, 0.1262, 0.8415], ["O", 0.8907, 0.6565, 0.7623], ["O", 0.1555, 0.8662, 0.8177], ["O", 0.8693, 0.8821, 0.9162], ["O", 0.0859, 0.7375, 0.7174], ["Ta", 0.3123, 0.9852, 0.9064], ["O", 0.9786, 0.2952, 0.8479], ["Ta", 0.4038, 0.6229, 0.8385], ["O", 0.2968, 0.711, 0.7141], ["O", 0.9506, 0.5726, 0.8151], ["Ta", 0.5408, 0.374, 0.6951], ["Al", 0.361, 0.3701, 0.8074], ["O", 0.4081, 0.031, 0.8112], ["O", 0.6958, 0.3797, 0.9139], ["O", 0.2028, 0.8766, 0.6189], ["O", 0.6717, 0.8336, 0.9655], ["Al", 0.438, 0.7647, 0.6888], ["O", 0.3164, 0.6565, 0.6173], ["O", 0.689, 0.8508, 0.7769], ["O", 0.2251, 0.9597, 0.7443], ["O", 0.9936, 0.6444, 0.6667], ["O", 0.9974, 0.6734, 0.9231], ["O", 0.7809, 0.818, 0.6654], ["O", 0.7161, 0.0467, 0.9203], ["O", 0.8636, 0.0082, 0.8716], ["O", 0.2675, 0.4353, 0.828], ["O", 0.3356, 0.1894, 0.6185], ["Al", 0.1656, 0.165, 0.6811], ["Al", 0.9746, 0.7563, 0.8259], ["Al", 0.0416, 0.3556, 0.9413], ["O", 0.1679, 0.7104, 0.7734], ["O", 0.8224, 0.697, 0.9624], ["O", 0.5384, 0.0119, 0.9638], ["Al", 0.539, 0.2115, 0.8111], ["O", 0.4254, 0.8804, 0.7632], ["O", 0.1569, 0.0001, 0.9225], ["Al", 0.2633, 0.8028, 0.7415], ["O", 0.5817, 0.5449, 0.7109], ["O", 0.1322, 0.1681, 0.7174], ["Ta", 0.9856, 0.813, 0.7387], ["O", 0.4138, 0.2583, 0.8244], ["Al", 0.1696, 0.5174, 0.6353], ["O", 0.6875, 0.3482, 0.7149], ["Al", 0.1492, 0.6664, 0.9453], ["O", 0.5226, 0.7426, 0.9229], ["Al", 0.3422, 0.6598, 0.9112], ["O", 0.3202, 0.7047, 0.9651], ["O", 0.6896, 0.0339, 0.6621], ["Ta", 0.7259, 0.2799, 0.749], ["Al", 0.9895, 0.8299, 0.9416], ["O", 0.6591, 0.316, 0.9666], ["Al", 0.2628, 0.0548, 0.8338], ["O", 0.6745, 0.6355, 0.9039], ["Al", 0.5945, 0.9051, 0.7514], ["O", 0.1254, 0.098, 0.8375], ["O", 0.3127, 0.1798, 0.9637], ["Al", 0.6426, 0.672, 0.9418], ["O", 0.5197, 0.6784, 0.6703], ["O", 0.3369, 0.8467, 0.6699], ["O", 0.405, 0.2425, 0.7229], ["O", 0.3048, 0.0119, 0.8683], ["Al", 0.668, 0.1742, 0.644], ["O", 0.0032, 0.1363, 0.6666], ["O", 0.8132, 0.1488, 0.618], ["O", 0.971, 0.0034, 0.6176], ["Ta", 0.8383, 0.5072, 0.6468], ["Al", 0.8822, 0.057, 0.9093], ["O", 0.8052, 0.3373, 0.6625], ["Al", 0.9876, 0.5799, 0.7777], ["O", 0.5192, 0.5276, 0.9631], ["O", 0.5001, 0.1139, 0.9158], ["O", 0.1331, 0.8119, 0.9648], ["O", 0.5048, 0.0343, 0.6191], ["O", 0.0247, 0.502, 0.9659], ["Al", 0.5878, 0.9045, 0.943], ["O", 0.5851, 0.8297, 0.7163], ["O", 0.2828, 0.2809, 0.7752], ["Ta", 0.8896, 0.4003, 0.8407], ["O", 0.1748, 0.5281, 0.924], ["Al", 0.6661, 0.7268, 0.8061], ["O", 0.6723, 0.8202, 0.6181], ["O", 0.0184, 0.9861, 0.7617], ["O", 0.1936, 0.3631, 0.6199], ["O", 0.8454, 0.2071, 0.9647], ["Ta", 0.2369, 0.1477, 0.7461], ["Al", 0.3079, 0.8501, 0.7984], ["Ta", 0.7732, 0.7861, 0.8786], ["O", 0.8548, 0.7955, 0.8062], ["O", 0.8079, 0.644, 0.6182], ["O", 0.0058, 0.505, 0.6184], ["O", 0.8921, 0.0869, 0.809], ["Al", 0.6702, 0.7381, 0.6992], ["O", 0.2054, 0.0292, 0.6705], ["Al", 0.6392, 0.6684, 0.6426], ["O", 0.3426, 0.3223, 0.671], ["Ta", 0.3358, 0.0006, 0.6495], ["O", 0.0109, 0.9936, 0.9653], ["O", 0.3551, 0.6302, 0.8752], ["Ta", 0.6933, 0.2291, 0.935], ["Ta", 0.8368, 0.0042, 0.6476], ["O", 0.9102, 0.4062, 0.7633], ["O", 0.6286, 0.7417, 0.8448], ["O", 0.8404, 0.8021, 0.7174], ["Al", 0.8812, 0.5, 0.909], ["O", 0.69, 0.3332, 0.6173], ["O", 0.362, 0.743, 0.8184], ["Al", 0.1521, 0.6764, 0.6872], ["O", 0.1794, 0.5452, 0.6705], ["O", 0.5101, 0.5587, 0.8048], ["Al", 0.1515, 0.1517, 0.9466], ["O", 0.4984, 0.5086, 0.6187], ["O", 0.9063, 0.5034, 0.8719], ["Al", 0.8842, 0.9601, 0.787], ["O", 0.5086, 0.1707, 0.6638], ["O", 0.5987, 0.2735, 0.7759], ["O", 0.1521, 0.3135, 0.9658], ["O", 0.7008, 0.2794, 0.8305], ["O", 0.6624, 0.5071, 0.6618], ["O", 0.047, 0.1975, 0.9217], ["O", 0.9006, 0.7491, 0.8599], ["Al", 0.3484, 0.348, 0.6343], ["O", 0.295, 0.8033, 0.9146], ["O", 0.8969, 0.3442, 0.9194], ["O", 0.7025, 0.0978, 0.746]]}, "structure_after_r2scan": {"lattice_angstrom": [[9.228, 5.328, 0.0], [-9.228, 5.328, 0.0], [0.0, 0.0, 46.962]], "sites_fractional": [["Si", 0.0022, 0.5007, 0.5831], ["Si", 0.1704, 0.8388, 0.5842], ["Si", 0.994, 0.9987, 0.5845], ["Si", 0.1696, 0.3354, 0.5836], ["Si", 0.3339, 0.6687, 0.5831], ["Si", 0.3336, 0.1679, 0.5833], ["Si", 0.5013, 0.5006, 0.5825], ["Si", 0.6666, 0.8303, 0.5837], ["Si", 0.5004, 0.0041, 0.5843], ["Si", 0.6704, 0.3311, 0.583], ["Si", 0.8298, 0.6629, 0.5843], ["Si", 0.8287, 0.1603, 0.5837], ["C", 0.1668, 0.6691, 0.5702], ["C", 0.3348, 0.003, 0.57], ["C", 0.1652, 0.1665, 0.5711], ["C", 0.3345, 0.5005, 0.5697], ["C", 0.5011, 0.8358, 0.5713], ["C", 0.5022, 0.3337, 0.5705], ["C", 0.6664, 0.6652, 0.5698], ["C", 0.8304, 0.9974, 0.5695], ["C", 0.6667, 0.1653, 0.5695], ["C", 0.8355, 0.5003, 0.5704], ["C", 0.9987, 0.8323, 0.5719], ["C", 0.0, 0.3313, 0.5715], ["Si", 0.1664, 0.6674, 0.5301], ["Si", 0.3338, 0.0007, 0.53], ["Si", 0.166, 0.1666, 0.5303], ["Si", 0.3335, 0.4999, 0.5297], ["Si", 0.5005, 0.8343, 0.5304], ["Si", 0.5005, 0.3331, 0.53], ["Si", 0.6667, 0.6664, 0.5298], ["Si", 0.8324, 0.9993, 0.5299], ["Si", 0.6663, 0.1658, 0.5298], ["Si", 0.8341, 0.5004, 0.53], ["Si", 0.9995, 0.8328, 0.5307], ["Si", 0.0, 0.3325, 0.5303], ["C", 0.1667, 0.5, 0.5166], ["C", 0.3333, 0.8333, 0.5166], ["C", 0.1667, 1.0, 0.5166], ["C", 0.3333, 0.3333, 0.5166], ["C", 0.5, 0.6667, 0.5166], ["C", 0.5, 0.1667, 0.5166], ["C", 0.6667, 0.5, 0.5166], ["C", 0.8333, 0.8333, 0.5166], ["C", 0.6667, 1.0, 0.5166], ["C", 0.8333, 0.3333, 0.5166], ["C", 0.0, 0.6667, 0.5166], ["C", 0.0, 0.1667, 0.5166], ["Si", 0.1667, 0.5, 0.4763], ["Si", 0.3333, 0.8333, 0.4763], ["Si", 0.1667, 1.0, 0.4763], ["Si", 0.3333, 0.3333, 0.4763], ["Si", 0.5, 0.6667, 0.4763], ["Si", 0.5, 0.1667, 0.4763], ["Si", 0.6667, 0.5, 0.4763], ["Si", 0.8333, 0.8333, 0.4763], ["Si", 0.6667, 1.0, 0.4763], ["Si", 0.8333, 0.3333, 0.4763], ["Si", 0.0, 0.6667, 0.4763], ["Si", 0.0, 0.1667, 0.4763], ["C", 0.1667, 0.6667, 0.4629], ["C", 0.3333, 0.0, 0.4629], ["C", 0.1667, 0.1667, 0.4629], ["C", 0.3333, 0.5, 0.4629], ["C", 0.5, 0.8333, 0.4629], ["C", 0.5, 0.3333, 0.4629], ["C", 0.6667, 0.6667, 0.4629], ["C", 0.8333, 0.0, 0.4629], ["C", 0.6667, 0.1667, 0.4629], ["C", 0.8333, 0.5, 0.4629], ["C", 0.0, 0.8333, 0.4629], ["C", 0.0, 0.3333, 0.4629], ["Si", 0.1667, 0.6667, 0.4227], ["Si", 0.3333, 0.0, 0.4227], ["Si", 0.1667, 0.1667, 0.4227], ["Si", 0.3333, 0.5, 0.4227], ["Si", 0.5, 0.8333, 0.4227], ["Si", 0.5, 0.3333, 0.4227], ["Si", 0.6667, 0.6667, 0.4227], ["Si", 0.8333, 0.0, 0.4227], ["Si", 0.6667, 0.1667, 0.4227], ["Si", 0.8333, 0.5, 0.4227], ["Si", 0.0, 0.8333, 0.4227], ["Si", 0.0, 0.3333, 0.4227], ["C", 1.0, 0.5, 0.4094], ["C", 0.1667, 0.8333, 0.4094], ["C", 0.0, 0.0, 0.4094], ["C", 0.1667, 0.3333, 0.4094], ["C", 0.3333, 0.6667, 0.4094], ["C", 0.3333, 0.1667, 0.4094], ["C", 0.5, 0.5, 0.4094], ["C", 0.6667, 0.8333, 0.4094], ["C", 0.5, 1.0, 0.4094], ["C", 0.6667, 0.3333, 0.4094], ["C", 0.8333, 0.6667, 0.4094], ["C", 0.8333, 0.1667, 0.4094], ["Si", 1.0, 0.5, 0.3691], ["Si", 0.1667, 0.8333, 0.3691], ["Si", 0.0, 0.0, 0.3691], ["Si", 0.1667, 0.3333, 0.3691], ["Si", 0.3333, 0.6667, 0.3691], ["Si", 0.3333, 0.1667, 0.3691], ["Si", 0.5, 0.5, 0.3691], ["Si", 0.6667, 0.8333, 0.3691], ["Si", 0.5, 1.0, 0.3691], ["Si", 0.6667, 0.3333, 0.3691], ["Si", 0.8333, 0.6667, 0.3691], ["Si", 0.8333, 0.1667, 0.3691], ["C", 0.1667, 0.6667, 0.3556], ["C", 0.3333, 0.0, 0.3556], ["C", 0.1667, 0.1667, 0.3556], ["C", 0.3333, 0.5, 0.3556], ["C", 0.5, 0.8333, 0.3556], ["C", 0.5, 0.3333, 0.3556], ["C", 0.6667, 0.6667, 0.3556], ["C", 0.8333, 0.0, 0.3556], ["C", 0.6667, 0.1667, 0.3556], ["C", 0.8333, 0.5, 0.3556], ["C", 0.0, 0.8333, 0.3556], ["C", 0.0, 0.3333, 0.3556], ["H", 0.1667, 0.6667, 0.3329], ["H", 0.3333, 0.0, 0.3329], ["H", 0.1667, 0.1667, 0.3329], ["H", 0.3333, 0.5, 0.3329], ["H", 0.5, 0.8333, 0.3329], ["H", 0.5, 0.3333, 0.3329], ["H", 0.6667, 0.6667, 0.3329], ["H", 0.8333, 0.0, 0.3329], ["H", 0.6667, 0.1667, 0.3329], ["H", 0.8333, 0.5, 0.3329], ["H", 0.0, 0.8333, 0.3329], ["H", 0.0, 0.3333, 0.3329], ["Si", 0.0021, 0.4981, 0.0011], ["Si", 0.1613, 0.8286, 0.9999], ["Si", 0.9996, 0.9968, 0.0009], ["Si", 0.1648, 0.3296, 0.001], ["Si", 0.3301, 0.6705, 0.9992], ["Si", 0.3306, 0.1682, 0.9981], ["Si", 0.501, 0.5025, 0.998], ["Si", 0.6677, 0.8322, 0.0013], ["Si", 0.5057, 0.0003, 0.9993], ["Si", 0.6639, 0.3296, 0.0009], ["Si", 0.8293, 0.668, 0.9989], ["Si", 0.8351, 0.1725, 0.9998], ["C", 0.1649, 0.6668, 0.0143], ["C", 0.3339, 0.9993, 0.0106], ["C", 0.1655, 0.1642, 0.0141], ["C", 0.3326, 0.5011, 0.0116], ["C", 0.5006, 0.8328, 0.0132], ["C", 0.4981, 0.3337, 0.0123], ["C", 0.6659, 0.6659, 0.0137], ["C", 0.834, 0.0022, 0.0125], ["C", 0.6668, 0.1659, 0.0141], ["C", 0.8326, 0.5006, 0.0118], ["C", 0.9971, 0.8304, 0.0137], ["C", 0.0008, 0.3329, 0.0145], ["Si", 0.1664, 0.6667, 0.0538], ["Si", 0.3336, 1.0, 0.0525], ["Si", 0.1666, 0.1661, 0.0537], ["Si", 0.3334, 0.5005, 0.0528], ["Si", 0.4998, 0.8331, 0.0535], ["Si", 0.4991, 0.3333, 0.0529], ["Si", 0.6665, 0.6661, 0.0536], ["Si", 0.8336, 0.0009, 0.0533], ["Si", 0.6666, 0.1661, 0.0538], ["Si", 0.8332, 0.5007, 0.0531], ["Si", 0.9991, 0.8323, 0.0537], ["Si", 0.0001, 0.333, 0.054], ["C", 0.1667, 0.5, 0.0669], ["C", 0.3333, 0.8333, 0.0669], ["C", 0.1667, 1.0, 0.0669], ["C", 0.3333, 0.3333, 0.0669], ["C", 0.5, 0.6667, 0.0669], ["C", 0.5, 0.1667, 0.0669], ["C", 0.6667, 0.5, 0.0669], ["C", 0.8333, 0.8333, 0.0669], ["C", 0.6667, 1.0, 0.0669], ["C", 0.8333, 0.3333, 0.0669], ["C", 0.0, 0.6667, 0.0669], ["C", 0.0, 0.1667, 0.0669], ["Si", 0.1667, 0.5, 0.1072], ["Si", 0.3333, 0.8333, 0.1072], ["Si", 0.1667, 1.0, 0.1072], ["Si", 0.3333, 0.3333, 0.1072], ["Si", 0.5, 0.6667, 0.1072], ["Si", 0.5, 0.1667, 0.1072], ["Si", 0.6667, 0.5, 0.1072], ["Si", 0.8333, 0.8333, 0.1072], ["Si", 0.6667, 1.0, 0.1072], ["Si", 0.8333, 0.3333, 0.1072], ["Si", 0.0, 0.6667, 0.1072], ["Si", 0.0, 0.1667, 0.1072], ["C", 0.1667, 0.6667, 0.1207], ["C", 0.3333, 0.0, 0.1207], ["C", 0.1667, 0.1667, 0.1207], ["C", 0.3333, 0.5, 0.1207], ["C", 0.5, 0.8333, 0.1207], ["C", 0.5, 0.3333, 0.1207], ["C", 0.6667, 0.6667, 0.1207], ["C", 0.8333, 0.0, 0.1207], ["C", 0.6667, 0.1667, 0.1207], ["C", 0.8333, 0.5, 0.1207], ["C", 0.0, 0.8333, 0.1207], ["C", 0.0, 0.3333, 0.1207], ["Si", 0.1667, 0.6667, 0.1609], ["Si", 0.3333, 0.0, 0.1609], ["Si", 0.1667, 0.1667, 0.1609], ["Si", 0.3333, 0.5, 0.1609], ["Si", 0.5, 0.8333, 0.1609], ["Si", 0.5, 0.3333, 0.1609], ["Si", 0.6667, 0.6667, 0.1609], ["Si", 0.8333, 0.0, 0.1609], ["Si", 0.6667, 0.1667, 0.1609], ["Si", 0.8333, 0.5, 0.1609], ["Si", 0.0, 0.8333, 0.1609], ["Si", 0.0, 0.3333, 0.1609], ["C", 1.0, 0.5, 0.1741], ["C", 0.1667, 0.8333, 0.1741], ["C", 0.0, 0.0, 0.1741], ["C", 0.1667, 0.3333, 0.1741], ["C", 0.3333, 0.6667, 0.1741], ["C", 0.3333, 0.1667, 0.1741], ["C", 0.5, 0.5, 0.1741], ["C", 0.6667, 0.8333, 0.1741], ["C", 0.5, 1.0, 0.1741], ["C", 0.6667, 0.3333, 0.1741], ["C", 0.8333, 0.6667, 0.1741], ["C", 0.8333, 0.1667, 0.1741], ["Si", 1.0, 0.5, 0.2145], ["Si", 0.1667, 0.8333, 0.2145], ["Si", 0.0, 0.0, 0.2145], ["Si", 0.1667, 0.3333, 0.2145], ["Si", 0.3333, 0.6667, 0.2145], ["Si", 0.3333, 0.1667, 0.2145], ["Si", 0.5, 0.5, 0.2145], ["Si", 0.6667, 0.8333, 0.2145], ["Si", 0.5, 1.0, 0.2145], ["Si", 0.6667, 0.3333, 0.2145], ["Si", 0.8333, 0.6667, 0.2145], ["Si", 0.8333, 0.1667, 0.2145], ["C", 0.1667, 0.6667, 0.2279], ["C", 0.3333, 0.0, 0.2279], ["C", 0.1667, 0.1667, 0.2279], ["C", 0.3333, 0.5, 0.2279], ["C", 0.5, 0.8333, 0.2279], ["C", 0.5, 0.3333, 0.2279], ["C", 0.6667, 0.6667, 0.2279], ["C", 0.8333, 0.0, 0.2279], ["C", 0.6667, 0.1667, 0.2279], ["C", 0.8333, 0.5, 0.2279], ["C", 0.0, 0.8333, 0.2279], ["C", 0.0, 0.3333, 0.2279], ["H", 0.1667, 0.6667, 0.2507], ["H", 0.3333, 0.0, 0.2507], ["H", 0.1667, 0.1667, 0.2507], ["H", 0.3333, 0.5, 0.2507], ["H", 0.5, 0.8333, 0.2507], ["H", 0.5, 0.3333, 0.2507], ["H", 0.6667, 0.6667, 0.2507], ["H", 0.8333, 0.0, 0.2507], ["H", 0.6667, 0.1667, 0.2507], ["H", 0.8333, 0.5, 0.2507], ["H", 0.0, 0.8333, 0.2507], ["H", 0.0, 0.3333, 0.2507], ["Al", 0.9721, 0.0932, 0.841], ["O", 0.8789, 0.6208, 0.7622], ["O", 0.1449, 0.8239, 0.8191], ["O", 0.8622, 0.8632, 0.9171], ["O", 0.0829, 0.7203, 0.7178], ["Ta", 0.305, 0.9661, 0.9069], ["O", 0.9732, 0.2637, 0.8472], ["Ta", 0.3943, 0.5798, 0.8402], ["O", 0.2867, 0.6865, 0.715], ["O", 0.9364, 0.5353, 0.8148], ["Ta", 0.5353, 0.3341, 0.6941], ["Al", 0.3539, 0.328, 0.8086], ["O", 0.4002, 0.9804, 0.8138], ["O", 0.6889, 0.3639, 0.9133], ["O", 0.1955, 0.8663, 0.6185], ["O", 0.6694, 0.8264, 0.9658], ["Al", 0.4013, 0.6691, 0.6905], ["O", 0.3216, 0.6578, 0.6172], ["O", 0.6744, 0.8058, 0.7777], ["O", 0.2209, 0.9322, 0.7474], ["O", 0.9944, 0.617, 0.6675], ["O", 0.9921, 0.6584, 0.923], ["O", 0.7758, 0.8017, 0.6659], ["O", 0.7129, 0.0342, 0.9205], ["O", 0.8581, 0.9823, 0.8721], ["O", 0.2652, 0.3868, 0.8321], ["O", 0.3346, 0.1832, 0.6187], ["Al", 0.1556, 0.1509, 0.6815], ["Al", 0.9631, 0.7182, 0.8268], ["Al", 0.0332, 0.3413, 0.9424], ["O", 0.1537, 0.6723, 0.7736], ["O", 0.8216, 0.6896, 0.9632], ["O", 0.5406, 0.0058, 0.9642], ["Al", 0.5293, 0.1605, 0.8118], ["O", 0.4139, 0.8363, 0.7648], ["O", 0.153, 0.9864, 0.923], ["Al", 0.2541, 0.7747, 0.7429], ["O", 0.5796, 0.5059, 0.7109], ["O", 0.1212, 0.1363, 0.7182], ["Ta", 0.9739, 0.7819, 0.7395], ["O", 0.4028, 0.2093, 0.8237], ["Al", 0.1793, 0.5176, 0.6348], ["O", 0.6715, 0.299, 0.7159], ["Al", 0.1462, 0.6539, 0.9455], ["O", 0.5215, 0.7316, 0.9231], ["Al", 0.339, 0.6413, 0.9121], ["O", 0.3199, 0.6983, 0.9653], ["O", 0.6853, 0.0214, 0.6623], ["Ta", 0.7152, 0.228, 0.7488], ["Al", 0.9868, 0.818, 0.9421], ["O", 0.6589, 0.3095, 0.9665], ["Al", 0.2517, 0.0135, 0.8336], ["O", 0.6719, 0.6184, 0.9052], ["Al", 0.5774, 0.8528, 0.7512], ["O", 0.1121, 0.0562, 0.8364], ["O", 0.3102, 0.1733, 0.9639], ["Al", 0.6453, 0.6655, 0.9427], ["O", 0.5167, 0.6346, 0.6696], ["O", 0.3077, 0.8403, 0.6707], ["O", 0.3952, 0.2098, 0.7225], ["O", 0.2947, 0.9839, 0.8688], ["Al", 0.6638, 0.1587, 0.643], ["O", 0.9915, 0.1237, 0.6683], ["O", 0.8062, 0.1378, 0.6184], ["O", 0.971, 0.9995, 0.6183], ["Ta", 0.8361, 0.488, 0.6466], ["Al", 0.8764, 0.0379, 0.9096], ["O", 0.8028, 0.3191, 0.6625], ["Al", 0.9725, 0.5402, 0.7772], ["O", 0.519, 0.5223, 0.9638], ["O", 0.4912, 0.0971, 0.9167], ["O", 0.1291, 0.8005, 0.965], ["O", 0.5007, 0.0271, 0.6194], ["O", 0.023, 0.494, 0.9666], ["Al", 0.5822, 0.8927, 0.9432], ["O", 0.5575, 0.7607, 0.7176], ["O", 0.2746, 0.2473, 0.7759], ["Ta", 0.8795, 0.365, 0.8405], ["O", 0.1709, 0.5128, 0.925], ["Al", 0.6549, 0.685, 0.8067], ["O", 0.6726, 0.8119, 0.6185], ["O", 0.0046, 0.9509, 0.7627], ["O", 0.1951, 0.3601, 0.6204], ["O", 0.8448, 0.2006, 0.9651], ["Ta", 0.2312, 0.1183, 0.7461], ["Al", 0.2951, 0.8034, 0.7997], ["Ta", 0.7675, 0.7627, 0.8789], ["O", 0.8438, 0.7578, 0.8073], ["O", 0.801, 0.6348, 0.6192], ["O", 0.0116, 0.4987, 0.6189], ["O", 0.8736, 0.0463, 0.8098], ["Al", 0.6624, 0.6972, 0.6983], ["O", 0.1937, 0.0187, 0.6692], ["Al", 0.6476, 0.6535, 0.6409], ["O", 0.3341, 0.3068, 0.6718], ["Ta", 0.3246, 0.9904, 0.6486], ["O", 0.0096, 0.9852, 0.9658], ["O", 0.3524, 0.5967, 0.8769], ["Ta", 0.6882, 0.2163, 0.9354], ["Ta", 0.8293, 0.989, 0.648], ["O", 0.8956, 0.3636, 0.764], ["O", 0.6198, 0.7066, 0.8453], ["O", 0.8289, 0.7661, 0.7178], ["Al", 0.8749, 0.4853, 0.9085], ["O", 0.6912, 0.3248, 0.6174], ["O", 0.3383, 0.6871, 0.8194], ["Al", 0.1582, 0.6775, 0.6868], ["O", 0.2204, 0.558, 0.6705], ["O", 0.5019, 0.5151, 0.8068], ["Al", 0.148, 0.1417, 0.947], ["O", 0.4983, 0.4976, 0.6187], ["O", 0.8992, 0.4709, 0.8716], ["Al", 0.8692, 0.9211, 0.7877], ["O", 0.5054, 0.1643, 0.6644], ["O", 0.5875, 0.215, 0.7763], ["O", 0.1465, 0.3028, 0.9662], ["O", 0.6889, 0.2395, 0.8322], ["O", 0.6647, 0.4849, 0.6625], ["O", 0.0391, 0.1814, 0.9222], ["O", 0.8934, 0.7191, 0.8612], ["Al", 0.3478, 0.3405, 0.635], ["O", 0.2905, 0.7853, 0.915], ["O", 0.8919, 0.3333, 0.9203], ["O", 0.692, 0.0452, 0.7456]]}, "definitions": "The barrier for holes is the channel's valence edge less the insulator's, and that for electrons is the insulator's conduction edge less the channel's. By our own rule, the glass's valence edge passes over one filled level for every 20 anions, which in oxides usually puts it 0.2 to 0.7 eV under the highest, and with nitrogen can put it further. Its conduction edge passes over up to as many empty levels that are spread over fewer than ten atoms.", "run_times": ["r²SCAN and HSE06 on the channel's crystal (8 atoms): 8 s on 16 vCPUs (Intel Xeon).", "melt, quench and vibrations of the glass with PET-MAD, 6 runs (112 atoms): 2,034 to 2,178 s each on 4 vCPUs (AMD EPYC).", "r²SCAN relaxation of the glass in the DFT code, 6 runs (112 atoms): 104 to 454 s each on 16 vCPUs (AMD EPYC, Intel Xeon).", "levels of the glass in the DFT code, once with HSE06 and twice with dielectric-dependent PBE0, 6 runs (112 atoms): 170 to 621 s each on 16 vCPUs (AMD EPYC, Intel Xeon).", "melt and quench of the insulator on the channel with PET-MAD, 10 runs (292 atoms): 1,014 to 2,897 s each on 16 vCPUs (AMD EPYC, Intel Xeon).", "r²SCAN relaxation of the stack in the DFT code, 10 runs (388 atoms): 188 to 402 s each on 16 vCPUs (AMD EPYC, Intel Xeon)."]}